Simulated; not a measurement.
{"material": "monolayer h-BN on Pt(111)", "family": "monolayer boron nitride on conductors", "design": {"channel": "h-BN", "contact": "Pt", "face": null}, "system": "monolayer h-BN on Pt(111)", "channel": "h-BN", "contact": "Pt", "contact_structure": "fcc", "contact_face": "(111)", "method": "One unstrained sheet on a slab of the contact, relaxed in r²SCAN+rVV10 by our DFT code, with 0.1 eV of Gaussian smearing, from a structure that the learned potential PET-MAD had chosen and relaxed. The free sheet's HSE06 band edges, with spin–orbit shifts from r²SCAN in VASP, are placed by the electrostatic potential at the sheet's innermost atoms. The values are the cells' weighted mean.", "check_against_measurements": {"summary": "Against published spectra on nine clean conductors (graphite, and faces of Cu, Ni, Pt, Ir, Rh and Ru, such as those of Fernandez et al.), the hole barriers were all too low, by 0.49 eV on average. The change from one contact to another was 0.40 eV off (root mean square), against 0.93 for predicting no change, or 0.39 against 0.52 without Ni. Rh counts at the upper of its two bands, and Ru at an upper band that was read by eye from a figure of Brugger et al. (2008). With the value that they state, the change is 1.14 eV off, against 1.44. A tenth measured contact gave no result. The other properties, the metallic compounds and the layered conductors but graphite weren't compared. These figures are from single relaxations, with no second start close to the contact.", "properties": {"hole barrier": {"bar": "missed, with an error in a change of 1.14 eV if Ru counts at its source's own value, against a bar of 0.40 and 1.44 for predicting no change, though the least resolved change rests on the 0.40 eV that its upper band gives", "least_change_taken_as_resolved": "0.4 eV"}}}, "known_limit": "A grown sheet's large moiré, with its tightly and loosely bound regions, isn't represented. Free h-BN's calculated conduction edge lies at Γ and near the vacuum level, so it is probably a diffuse state outside the sheet, which a contact would move. It was shifted rigidly all the same. The barrier to the sheet's own band at K is about 0.5 eV higher. The relaxation finds one minimum, from a learned potential's choice, though the sheet may have both a close one and a distant one.", "limits": "This is an ideal, clean and static contact to an undoped sheet, unlike a metal that is evaporated straight onto one. The free sheet's edges are moved rigidly, which leaves out the contact's screening of the gap and the mixing of their states. Barriers read from transistors can be far lower. Only pure Fe, Co and Ni have spin, and no charge density wave is looked for. The sheet can shift one thin slab's work function by up to about 0.3 eV.", "definitions": "The electron barrier is the sheet's conduction edge less the Fermi level, and the hole barrier the Fermi level less its valence edge. The spacing is between the two facing planes of atoms. The work of separation parts the two without letting either relax.", "free_sheet": {"structure": "honeycomb", "lattice_A": [2.499, 2.499], "ionisation_energy_eV": 6.576, "electron_affinity_eV": 0.955}, "values": {"electron_barrier_eV": 3.921, "hole_barrier_eV": 1.7, "work_function_of_slab_underside_eV": 5.823, "vacuum_level_change_on_adding_sheet_eV": -0.837, "rigid_work_of_separation_J_per_m2": 0.496, "spacing_between_outer_planes_A": 3.27}, "cells": [{"contact_thickness": "4 planes", "contact_strains": [-0.0009, -0.0009], "area_A2": 86.56, "weight": 0.5, "values": {"electron_barrier_eV": 3.947, "hole_barrier_eV": 1.673, "work_function_of_slab_underside_eV": 5.828, "vacuum_level_change_on_adding_sheet_eV": -0.818, "rigid_work_of_separation_J_per_m2": 0.493, "spacing_between_outer_planes_A": 3.275}, "largest_force_eV_per_A": 0.006, "structure_from_learned_potential": {"cell_A": [[9.998, 0.0, 0.0], [-4.999, 8.658, 0.0], [0.0, 0.0, 24.17]], "symbols": ["B", "N", "B", "N", "B", "N", "B", "N", "B", "N", "B", "N", "B", "N", "B", "N", "B", "N", "B", "N", "B", "N", "B", "N", "B", "N", "B", "N", "B", "N", "B", "N", "Pt", "Pt", "Pt", "Pt", "Pt", "Pt", "Pt", "Pt", "Pt", "Pt", "Pt", "Pt", "Pt", "Pt", "Pt", "Pt", "Pt", "Pt", "Pt", "Pt", "Pt", "Pt", "Pt", "Pt", "Pt", "Pt", "Pt", "Pt", "Pt", "Pt", "Pt", "Pt", "Pt", "Pt", "Pt", "Pt", "Pt", "Pt", "Pt", "Pt", "Pt", "Pt", "Pt", "Pt", "Pt", "Pt", "Pt", "Pt", "Pt", "Pt", "Pt", "Pt"], "positions_A": [[0.475, 8.168, 17.09], [0.474, 9.612, 17.106], [-0.777, 10.333, 17.092], [-0.777, 11.775, 17.107], [-2.027, 12.497, 17.1], [-2.027, 13.94, 17.11], [-3.275, 14.661, 17.099], [-3.275, 16.105, 17.106], [2.974, 8.169, 17.1], [2.973, 9.612, 17.137], [1.725, 10.334, 17.115], [1.724, 11.776, 17.137], [0.474, 12.497, 17.1], [0.474, 13.939, 17.109], [-0.776, 14.661, 17.088], [-0.776, 16.105, 17.108], [5.472, 8.168, 17.1], [5.472, 9.611, 17.138], [4.223, 10.333, 17.14], [4.223, 11.775, 17.17], [2.974, 12.496, 17.139], [2.974, 13.939, 17.135], [1.724, 14.66, 17.099], [1.724, 16.104, 17.106], [7.972, 8.167, 17.09], [7.971, 9.61, 17.108], [6.72, 10.333, 17.116], [6.721, 11.775, 17.138], [5.472, 12.496, 17.139], [5.472, 13.939, 17.136], [4.224, 14.659, 17.112], [4.224, 16.104, 17.105], [0.002, 0.003, 13.883], [2.695, 0.67, 13.88], [0.776, 2.669, 13.877], [-1.15, 4.665, 13.877], [-3.075, 6.665, 13.882], [5.39, 1.336, 13.88], [3.47, 3.335, 13.882], [1.545, 5.329, 13.882], [-0.379, 7.327, 13.88], [8.082, 2.0, 13.878], [6.159, 4.001, 13.883], [4.235, 5.997, 13.889], [2.313, 7.992, 13.882], [3.845, 7.548, 11.572], [-3.461, 8.214, 11.572], [-0.384, 1.554, 11.572], [7.69, 3.552, 11.572], [5.768, 5.55, 11.572], [4.23, 0.222, 11.572], [2.307, 2.22, 11.572], [0.384, 4.218, 11.572], [-1.538, 6.216, 11.572], [6.922, 0.888, 11.572], [4.999, 2.886, 11.572], [3.076, 4.884, 11.572], [1.154, 6.882, 11.572], [2.692, 6.438, 9.309], [5.383, 7.104, 9.309], [8.46, 0.444, 9.309], [6.537, 2.442, 9.309], [4.614, 4.44, 9.309], [-1.923, 7.77, 9.309], [1.154, 1.11, 9.309], [-0.769, 3.108, 9.309], [-2.692, 5.106, 9.309], [0.769, 8.436, 9.309], [3.845, 1.776, 9.309], [1.923, 3.774, 9.309], [0.0, 5.772, 9.309], [1.538, 5.328, 7.0], [4.23, 5.994, 7.0], [2.307, 7.992, 7.0], [5.383, 1.332, 7.0], [3.461, 3.33, 7.0], [-3.076, 6.66, 7.0], [0.0, 0.0, 7.0], [8.075, 1.998, 7.0], [6.152, 3.996, 7.0], [-0.384, 7.326, 7.0], [2.692, 0.666, 7.0], [0.769, 2.664, 7.0], [-1.154, 4.662, 7.0]]}, "structure_after_dft": {"cell_A": [[9.998, 0.0, 0.0], [-4.999, 8.658, 0.0], [0.0, 0.0, 24.17]], "symbols": ["B", "N", "B", "N", "B", "N", "B", "N", "B", "N", "B", "N", "B", "N", "B", "N", "B", "N", "B", "N", "B", "N", "B", "N", "B", "N", "B", "N", "B", "N", "B", "N", "Pt", "Pt", "Pt", "Pt", "Pt", "Pt", "Pt", "Pt", "Pt", "Pt", "Pt", "Pt", "Pt", "Pt", "Pt", "Pt", "Pt", "Pt", "Pt", "Pt", "Pt", "Pt", "Pt", "Pt", "Pt", "Pt", "Pt", "Pt", "Pt", "Pt", "Pt", "Pt", "Pt", "Pt", "Pt", "Pt", "Pt", "Pt", "Pt", "Pt", "Pt", "Pt", "Pt", "Pt", "Pt", "Pt", "Pt", "Pt", "Pt", "Pt", "Pt", "Pt"], "positions_A": [[0.477, 8.169, 17.078], [0.475, 9.613, 17.079], [-0.776, 10.334, 17.077], [-0.776, 11.776, 17.109], [-2.026, 12.498, 17.118], [-2.024, 13.941, 17.138], [-3.273, 14.662, 17.118], [-3.273, 16.106, 17.11], [2.976, 8.17, 17.118], [2.974, 9.613, 17.137], [1.726, 10.335, 17.11], [1.725, 11.777, 17.137], [0.475, 12.498, 17.118], [0.475, 13.941, 17.138], [-0.775, 14.662, 17.125], [-0.775, 16.106, 17.138], [5.473, 8.168, 17.118], [5.473, 9.611, 17.138], [4.224, 10.334, 17.142], [4.224, 11.776, 17.165], [2.975, 12.498, 17.143], [2.976, 13.94, 17.139], [1.725, 14.661, 17.119], [1.725, 16.104, 17.111], [7.973, 8.167, 17.078], [7.972, 9.611, 17.08], [6.721, 10.333, 17.111], [6.723, 11.775, 17.138], [5.473, 12.497, 17.143], [5.475, 13.94, 17.139], [4.225, 14.66, 17.111], [4.225, 16.105, 17.081], [-0.001, -0.0, 13.843], [2.691, 0.668, 13.845], [0.769, 2.665, 13.842], [-1.154, 4.661, 13.842], [-3.079, 6.66, 13.844], [5.385, 1.332, 13.845], [3.462, 3.332, 13.844], [1.539, 5.327, 13.843], [-0.385, 7.324, 13.845], [8.076, 1.998, 13.842], [6.153, 3.997, 13.843], [4.23, 5.994, 13.845], [2.309, 7.99, 13.844], [3.845, 7.548, 11.556], [-3.461, 8.214, 11.556], [-0.384, 1.554, 11.556], [7.69, 3.552, 11.556], [5.768, 5.55, 11.556], [4.23, 0.222, 11.556], [2.307, 2.22, 11.556], [0.384, 4.218, 11.556], [-1.538, 6.216, 11.556], [6.922, 0.888, 11.556], [4.999, 2.886, 11.556], [3.076, 4.884, 11.556], [1.154, 6.882, 11.556], [2.692, 6.438, 9.307], [5.383, 7.104, 9.307], [8.46, 0.444, 9.307], [6.537, 2.442, 9.307], [4.614, 4.44, 9.307], [-1.923, 7.77, 9.307], [1.154, 1.11, 9.307], [-0.769, 3.108, 9.307], [-2.692, 5.106, 9.307], [0.769, 8.436, 9.307], [3.845, 1.776, 9.307], [1.923, 3.774, 9.307], [0.0, 5.772, 9.307], [1.538, 5.328, 7.023], [4.23, 5.994, 7.023], [2.307, 7.992, 7.023], [5.383, 1.332, 7.023], [3.461, 3.33, 7.023], [-3.076, 6.66, 7.023], [0.0, 0.0, 7.023], [8.075, 1.998, 7.023], [6.152, 3.996, 7.023], [-0.384, 7.326, 7.023], [2.692, 0.666, 7.023], [0.769, 2.664, 7.023], [-1.154, 4.662, 7.023]]}}, {"contact_thickness": "5 planes", "contact_strains": [-0.0009, -0.0009], "area_A2": 86.56, "weight": 0.5, "values": {"electron_barrier_eV": 3.895, "hole_barrier_eV": 1.726, "work_function_of_slab_underside_eV": 5.818, "vacuum_level_change_on_adding_sheet_eV": -0.856, "rigid_work_of_separation_J_per_m2": 0.5, "spacing_between_outer_planes_A": 3.265}, "largest_force_eV_per_A": 0.006, "structure_from_learned_potential": {"cell_A": [[9.998, 0.0, 0.0], [-4.999, 8.658, 0.0], [0.0, 0.0, 26.472]], "symbols": ["B", "N", "B", "N", "B", "N", "B", "N", "B", "N", "B", "N", "B", "N", "B", "N", "B", "N", "B", "N", "B", "N", "B", "N", "B", "N", "B", "N", "B", "N", "B", "N", "Pt", "Pt", "Pt", "Pt", "Pt", "Pt", "Pt", "Pt", "Pt", "Pt", "Pt", "Pt", "Pt", "Pt", "Pt", "Pt", "Pt", "Pt", "Pt", "Pt", "Pt", "Pt", "Pt", "Pt", "Pt", "Pt", "Pt", "Pt", "Pt", "Pt", "Pt", "Pt", "Pt", "Pt", "Pt", "Pt", "Pt", "Pt", "Pt", "Pt", "Pt", "Pt", "Pt", "Pt", "Pt", "Pt", "Pt", "Pt", "Pt", "Pt", "Pt", "Pt", "Pt", "Pt", "Pt", "Pt", "Pt", "Pt", "Pt", "Pt", "Pt", "Pt", "Pt", "Pt", "Pt"], "positions_A": [[4.142, 3.5, 19.407], [4.14, 4.943, 19.444], [2.892, 5.665, 19.422], [2.891, 7.107, 19.443], [1.641, 7.828, 19.405], [1.641, 9.27, 19.414], [0.391, 9.992, 19.394], [0.391, 11.436, 19.415], [6.64, 3.498, 19.405], [6.639, 4.942, 19.442], [5.39, 5.664, 19.444], [5.39, 7.106, 19.472], [4.141, 7.827, 19.443], [4.142, 9.27, 19.439], [2.891, 9.99, 19.404], [2.891, 11.435, 19.41], [9.139, 3.497, 19.394], [9.138, 4.941, 19.409], [7.887, 5.663, 19.416], [7.888, 7.105, 19.438], [6.639, 7.827, 19.44], [6.64, 9.27, 19.439], [5.391, 9.99, 19.416], [5.391, 11.435, 19.408], [11.64, 3.499, 19.396], [11.639, 4.943, 19.413], [10.388, 5.664, 19.395], [10.388, 7.106, 19.409], [9.137, 7.828, 19.401], [9.138, 9.27, 19.412], [7.89, 9.992, 19.403], [7.89, 11.436, 19.411], [0.002, 0.003, 16.178], [2.698, 0.668, 16.183], [0.774, 2.666, 16.181], [-1.151, 4.666, 16.181], [-3.071, 6.666, 16.177], [5.389, 1.334, 16.19], [3.467, 3.33, 16.183], [1.543, 5.331, 16.181], [-0.378, 7.331, 16.182], [8.077, 2.002, 16.183], [6.156, 3.998, 16.184], [4.235, 5.994, 16.178], [2.312, 7.996, 16.184], [3.845, 7.548, 13.867], [-3.461, 8.214, 13.867], [-0.384, 1.554, 13.867], [7.69, 3.552, 13.867], [5.768, 5.55, 13.867], [4.23, 0.222, 13.867], [2.307, 2.22, 13.867], [0.384, 4.218, 13.867], [-1.538, 6.216, 13.867], [6.922, 0.888, 13.867], [4.999, 2.886, 13.867], [3.076, 4.884, 13.867], [1.154, 6.882, 13.867], [2.692, 6.438, 11.594], [5.383, 7.104, 11.594], [8.46, 0.444, 11.594], [6.537, 2.442, 11.594], [4.614, 4.44, 11.594], [-1.923, 7.77, 11.594], [1.154, 1.11, 11.594], [-0.769, 3.108, 11.594], [-2.692, 5.106, 11.594], [0.769, 8.436, 11.594], [3.845, 1.776, 11.594], [1.923, 3.774, 11.594], [0.0, 5.772, 11.594], [1.538, 5.328, 9.317], [4.23, 5.994, 9.317], [2.307, 7.992, 9.317], [5.383, 1.332, 9.317], [3.461, 3.33, 9.317], [-3.076, 6.66, 9.317], [0.0, 0.0, 9.317], [8.075, 1.998, 9.317], [6.152, 3.996, 9.317], [-0.384, 7.326, 9.317], [2.692, 0.666, 9.317], [0.769, 2.664, 9.317], [-1.154, 4.662, 9.317], [0.384, 4.218, 7.0], [3.076, 4.884, 7.0], [1.154, 6.882, 7.0], [4.23, 0.222, 7.0], [2.307, 2.22, 7.0], [5.768, 5.55, 7.0], [3.845, 7.548, 7.0], [6.922, 0.888, 7.0], [4.999, 2.886, 7.0], [-1.538, 6.216, 7.0], [-3.461, 8.214, 7.0], [-0.384, 1.554, 7.0], [7.69, 3.552, 7.0]]}, "structure_after_dft": {"cell_A": [[9.998, 0.0, 0.0], [-4.999, 8.658, 0.0], [0.0, 0.0, 26.472]], "symbols": ["B", "N", "B", "N", "B", "N", "B", "N", "B", "N", "B", "N", "B", "N", "B", "N", "B", "N", "B", "N", "B", "N", "B", "N", "B", "N", "B", "N", "B", "N", "B", "N", "Pt", "Pt", "Pt", "Pt", "Pt", "Pt", "Pt", "Pt", "Pt", "Pt", "Pt", "Pt", "Pt", "Pt", "Pt", "Pt", "Pt", "Pt", "Pt", "Pt", "Pt", "Pt", "Pt", "Pt", "Pt", "Pt", "Pt", "Pt", "Pt", "Pt", "Pt", "Pt", "Pt", "Pt", "Pt", "Pt", "Pt", "Pt", "Pt", "Pt", "Pt", "Pt", "Pt", "Pt", "Pt", "Pt", "Pt", "Pt", "Pt", "Pt", "Pt", "Pt", "Pt", "Pt", "Pt", "Pt", "Pt", "Pt", "Pt", "Pt", "Pt", "Pt", "Pt", "Pt", "Pt"], "positions_A": [[4.144, 3.501, 19.407], [4.142, 4.944, 19.427], [2.894, 5.666, 19.397], [2.892, 7.108, 19.427], [1.643, 7.83, 19.407], [1.643, 9.272, 19.429], [0.393, 9.994, 19.415], [0.393, 11.437, 19.428], [6.641, 3.499, 19.407], [6.641, 4.942, 19.427], [5.392, 5.665, 19.432], [5.392, 7.107, 19.455], [4.143, 7.828, 19.432], [4.143, 9.272, 19.427], [2.893, 9.992, 19.407], [2.893, 11.435, 19.398], [9.14, 3.498, 19.362], [9.14, 4.942, 19.364], [7.889, 5.665, 19.398], [7.89, 7.106, 19.427], [6.641, 7.828, 19.432], [6.642, 9.272, 19.426], [5.393, 9.991, 19.397], [5.393, 11.436, 19.363], [11.642, 3.5, 19.361], [11.64, 4.944, 19.364], [10.39, 5.666, 19.362], [10.39, 7.108, 19.398], [9.139, 7.83, 19.407], [9.141, 9.272, 19.428], [7.892, 9.993, 19.406], [7.892, 11.438, 19.397], [-0.001, -0.001, 16.14], [2.692, 0.665, 16.141], [0.768, 2.662, 16.143], [-1.154, 4.664, 16.143], [-3.076, 6.662, 16.14], [5.384, 1.332, 16.142], [3.463, 3.327, 16.142], [1.541, 5.328, 16.143], [-0.383, 7.329, 16.142], [8.072, 1.998, 16.142], [6.152, 3.996, 16.141], [4.231, 5.994, 16.14], [2.308, 7.993, 16.141], [3.845, 7.548, 13.841], [-3.461, 8.214, 13.841], [-0.384, 1.554, 13.841], [7.69, 3.552, 13.841], [5.768, 5.55, 13.841], [4.23, 0.222, 13.841], [2.307, 2.22, 13.841], [0.384, 4.218, 13.841], [-1.538, 6.216, 13.841], [6.922, 0.888, 13.841], [4.999, 2.886, 13.841], [3.076, 4.884, 13.841], [1.154, 6.882, 13.841], [2.692, 6.438, 11.592], [5.383, 7.104, 11.592], [8.46, 0.444, 11.592], [6.537, 2.442, 11.592], [4.614, 4.44, 11.592], [-1.923, 7.77, 11.592], [1.154, 1.11, 11.592], [-0.769, 3.108, 11.592], [-2.692, 5.106, 11.592], [0.769, 8.436, 11.592], [3.845, 1.776, 11.592], [1.923, 3.774, 11.592], [0.0, 5.772, 11.592], [1.538, 5.328, 9.343], [4.23, 5.994, 9.343], [2.307, 7.992, 9.343], [5.383, 1.332, 9.343], [3.461, 3.33, 9.343], [-3.076, 6.66, 9.343], [0.0, 0.0, 9.343], [8.075, 1.998, 9.343], [6.152, 3.996, 9.343], [-0.384, 7.326, 9.343], [2.692, 0.666, 9.343], [0.769, 2.664, 9.343], [-1.154, 4.662, 9.343], [0.384, 4.218, 7.047], [3.076, 4.884, 7.047], [1.154, 6.882, 7.047], [4.23, 0.222, 7.047], [2.307, 2.22, 7.047], [5.768, 5.55, 7.047], [3.845, 7.548, 7.047], [6.922, 0.888, 7.047], [4.999, 2.886, 7.047], [-1.538, 6.216, 7.047], [-3.461, 8.214, 7.047], [-0.384, 1.554, 7.047], [7.69, 3.552, 7.047]]}}], "run_times": ["starting structure from the learned potential PET-MAD, 2 runs (84 to 97 atoms): 67 to 78 s each on 16 vCPUs (AMD EPYC).", "r²SCAN+rVV10 relaxation in our DFT code (84 atoms): 277 s on 16 vCPUs (AMD EPYC).", "r²SCAN+rVV10 single point in our DFT code, 2 runs (84 to 97 atoms): 124 to 220 s each on 60 vCPUs (AMD EPYC).", "r²SCAN+rVV10 single points on the whole and its two parts in our DFT code (84 atoms): 129 s on 16 vCPUs (AMD EPYC).", "r²SCAN+rVV10 relaxation in our DFT code (97 atoms): 179 s on 60 vCPUs (AMD EPYC).", "r²SCAN+rVV10 single points on the whole and its two parts in our DFT code (97 atoms): 75 s on 60 vCPUs (AMD EPYC)."]}